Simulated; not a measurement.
{"formula": "Cs3Er3US8", "space_group": "R-3m", "property": "orbital make-up of the electronic states", "method": {"name": "r²SCAN+rVV10, with Löwdin's projections of the states", "program": "our DFT code", "known_error": "In our tests on 61 crystals, our DFT code and VASP agreed within 0.05 eV on a centre and 1 point on a share nine times in ten, but another choice of orbitals often changes a share by 10 to 60% of itself, and typically moves a centre by 0.1 eV, or by 0.3 for an early metal's d and 0.7 for a metal's p."}, "notes": ["Our DFT code projects the states on free atoms' orbitals, made orthogonal by Löwdin's method, and our own script averages over energy, so counts and shares are approximate.", "A shell's centre is the mean energy of the middle 80% of its filled states, over all its element's atoms, and its marks are the means around their 10% and 90% points. Its count includes its share of the bonds, so a formally empty shell has one too.", "Energies are from the valence-band top, and states are counted down to −12 eV, or −17 for Cs 5p, Er 5d, U 6d and S 3p. A shell may have gaps between its marks, so its centre is a mean and needn't be a level. Weight in a distant band can pull a mark far out, and the centre too.", "In reality the 5f states of U are much changed by spin–orbit coupling and by correlation, which are left out, so their figures are only a rough guide.", "The shares of the highest filled and the lowest empty state are means over any states that are degenerate with them. Those within 0.3 eV can differ, since a flatter band nearby can outweigh that state.", "The rest of the states lies in shells that aren't named, such as most elements' outer s, or in no orbital, as between the atoms. Most metals' empty p shells aren't projected on, so their neighbours' counts and shares take in part of that weight.", "The empty d shell of Cs isn't projected on, so the other atoms' shares take in part of that weight.", "The d shells of Er and U are wide enough to take in part of the neighbours' states, so their weight in the filled states can be too high.", "These states are calculated without spin–orbit coupling, which would split Cs 5p.", "The remaining notes are on the crystal's structure and ground state.", "Er is calculated as trivalent, with its 4f electrons held in the core, so their moment and levels are left out. Its PAW file is pslibrary's, regenerated with an added f projector that was set by agreement with VASP.", "A partly filled 5f shell has several states in r²SCAN, and a calculation can end in one that is up to 0.1 eV per atom above the lowest, with another gap and another ranking of the magnetic orders.", "The ground state's moments on uranium are the spins alone, without the orbital moments that spin–orbit coupling brings. The real moments on uranium, and their order, may be quite different, or they may vanish.", "r²SCAN puts the filled 5f levels of uranium too high and the empty ones too low, so the real gap may be much wider than r²SCAN's.", "r²SCAN+rVV10 can choose the wrong magnetic order, or give one to a crystal that really has none."], "caution": "The crystal's structure or ground state is in some doubt; see the notes after the results.", "values": {"filled_shells": {"Cs 5p": {"electrons_per_atom": 6.0, "centre_eV": -9.1, "lower_mark_eV": -9.7, "upper_mark_eV": -8.7}, "Er 5d": {"electrons_per_atom": 1.8, "centre_eV": null, "lower_mark_eV": null, "upper_mark_eV": -2.3}, "U 6d": {"electrons_per_atom": 2.4, "centre_eV": null, "lower_mark_eV": null, "upper_mark_eV": -2.6}, "U 5f": {"electrons_per_atom": 2.8, "centre_eV": -0.78, "lower_mark_eV": -2.5, "upper_mark_eV": 0.0}, "S 3p": {"electrons_per_atom": 4.8, "centre_eV": -2.73, "lower_mark_eV": -3.9, "upper_mark_eV": -1.7}}, "shares_within_0.3_eV_of_the_valence_band_top_percent": {"U 5f": 87, "S 3p": 10, "Er 5d": 1, "the rest": 1}, "shares_within_0.3_eV_of_the_conduction_band_bottom_percent": {"U 5f": 78, "S 3p": 10, "Er 5d": 9, "U 6d": 1, "the rest": 3}, "shares_of_the_highest_filled_state_percent": {"U 5f": 86, "S 3p": 11, "Er 5d": 2, "the rest": 1}, "shares_of_the_lowest_empty_state_percent": {"U 5f": 80, "Er 5d": 10, "S 3p": 6, "the rest": 3}}, "structure": {"cell": {"a": 7.972, "c": 24.387}, "sites": [["Cs", "9d", 0.5, 0, 0.5], ["Er", "9e", 0.5, 0, 0], ["U", "3a", 0, 0, 0], ["S", "6c", 0, 0, 0.2739], ["S", "18h", 0.1664, 0.8336, 0.0599]], "relaxed_in": "r²SCAN+rVV10", "starting_structure": "a calculated one from the Alexandria database"}, "ground_state": {"method": "r²SCAN+rVV10", "program": "our DFT code", "energy_above_hull_meV_per_atom": 0, "magnetic_order_without_4f_moments": "antiferromagnetic"}, "notes_on_the_results": {"notes": ["Part of Er 5d lies far down, among the s bands, which pull its lower mark down to −12.4 eV, and can pull its centre too, which comes out at −4.20 eV, so neither is given as a value.", "Part of U 6d lies far down, among the s bands, which pull its lower mark down to −12.7 eV, and can pull its centre too, which comes out at −4.95 eV, so neither is given as a value.", "The highest energy at which Cs 5p holds most of the states is −8.67 eV, and the next band begins 4.00 eV above that.", "The remaining notes are on the crystal's structure and ground state.", "A further run in VASP shows that spin–orbit coupling may open, close or invert a gap in the ground state."]}, "run_times": {"this_property": ["Our DFT code, r²SCAN+rVV10 single point with density of states (30 atoms, 48 k-points, 210-point k-mesh for the density of states, spin-polarised): 4.1 min on 16 vCPUs (Intel Xeon)."]}}